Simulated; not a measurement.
{"formula": "BiHgOS", "space_group": "C2", "property": "relaxed structure and formation energy", "method": {"name": "r²SCAN", "program": "dft", "known_error": "On compounds other than oxides and halides in our tests, it missed measured formation enthalpies by 0.06 eV per atom and volumes by 1.6% on average. Its competing phases and elements may have used any of our builds. Put on one zero, their energies agreed within 0.13 meV per atom in nine of ten, but about one magnetic run in fifty ended in another state."}, "notes": ["The values with spin–orbit coupling rest on a further run, with no atom moved. All the others leave it out. In our tests on four compounds of Pb, formation energies lay 0.12 eV per atom below measured enthalpies on average without the coupling, and 0.03 below with it.", "The hull is built from a list of measured and predicted phases of these elements, in the same method. Most of those were relaxed by a learned potential and then loosely by DFT, which in a few left the potential's cell as it was.", "Without spin–orbit coupling, which lowers free atoms of Tl, Pb, Bi and Po, the cohesive energy is too high.", "A label such as O1 counts that element's sites, in the structure's order.", "Our list of phases has no other structure of this formula, so none was compared.", "Without spin–orbit coupling, the gap in r²SCAN of a compound of Pb, Bi or Po can be far wider than the real one, as it is in PbTe and Bi₂Te₃.", "With spin–orbit coupling a gap in r²SCAN is usually too narrow, so it needn't be nearer the real one than the gap without."], "structure": {"cell": {"a": 5.518, "b": 5.494, "c": 11.552, "beta": 99.07}, "sites": [["Bi", "4c", 0.202, 0, 0.889], ["Hg", "4c", 0.1162, 0.1003, 0.4102], ["O", "2a", 0, 0.2628, 0], ["O", "2a", 0, 0.7637, 0], ["S", "4c", 0.174, 0.5279, 0.7531]], "relaxed_in": "r²SCAN", "before_relaxation": {"source": "a calculated one from the Open Quantum Materials Database", "space_group": "C2", "cell": {"a": 5.528, "b": 5.553, "c": 11.557, "beta": 100.2}, "sites": [["Bi", "4c", 0.1972, 0, 0.8873], ["Hg", "4c", 0.1122, 0.1672, 0.4078], ["O", "2a", 0, 0.2655, 0], ["O", "2a", 0, 0.7675, 0], ["S", "4c", 0.1709, 0.5425, 0.7498]]}}, "values": {"formation_energy_eV_per_atom": -0.707, "energy_above_hull_meV_per_atom": 11, "cohesive_energy_eV_per_atom": 2.84, "band_gap_eV": 2.02, "gap_is_direct": false, "least_direct_gap_eV": 2.13, "density_g_per_cm3": 8.79, "volume_Å3_per_atom": 21.61, "magnetic_order": "none", "formation_energy_with_spin_orbit_eV_per_atom": -0.599, "band_gap_with_spin_orbit_eV": 1.84, "least_direct_gap_with_spin_orbit_eV": 2.05, "dimensions_of_bonding": 3, "is_polar": true, "nearest_neighbours_Å": {"Bi–O": 2.24, "Hg–S": 2.4}, "neighbours": {"Bi": "4 O at 2.24 to 2.40 Å and 4 S at 3.02 to 3.29 Å", "Hg": "2 S at 2.40 and 3.27 Å and 1 Hg at 2.60 Å [1 more S at 3.88 Å]", "O1": "4 Bi (2 at 2.32 and 2 at 2.33 Å)", "O2": "4 Bi (2 at 2.24 and 2 at 2.40 Å)", "S": "2 Hg at 2.40 and 3.27 Å and 4 Bi at 3.02 to 3.29 Å"}, "shortest_distances_of_other_pairs_Å": {"Bi–Bi": 3.65, "Bi–Hg": 3.66}, "lowest_mixture_of_other_formulas": [{"formula": "Bi2OS2", "space_group": "P4/nmm", "share_of_atoms": 0.417, "formation_energy_eV_per_atom": -0.743, "structure_is_from": "the Materials Project"}, {"formula": "Bi2O2(SO4)", "space_group": "C2/c", "share_of_atoms": 0.25, "formation_energy_eV_per_atom": -1.479, "structure_is_from": "OQMD"}, {"formula": "Hg", "share_of_atoms": 0.236}, {"formula": "Bi2HgS4", "space_group": "C2/m", "share_of_atoms": 0.097, "formation_energy_eV_per_atom": -0.389, "structure_is_from": "the Materials Project"}], "energy_above_that_mixture_meV_per_atom": 11}, "notes_on_the_results": {"notes": ["DFT reaches this structure both by itself and after a learned potential has taken the relaxation's first steps. No distortion of lower symmetry was looked for, except any that an order of spins or orbitals brings, so the crystal may be unstable against one.", "Through its 4 O and 4 S, Bi shares faces with 4 Bi, edges with 4 Bi, and corners with 4 Bi. That count leaves out Hg.", "The formation energy is relative to rhombohedral Bi, solid Hg, O₂ molecules and orthorhombic S₈.", "No moments survive from a start with parallel spins.", "The band gap is indirect, from a point near k = (0.36, 0.49, −0.22) to the zone-boundary point k = (1, 0, −0.5). The least direct gap lies at the zone-boundary point k = (0.5, 0.5, −0.5). Here k is in the reciprocal axes of the conventional cell."]}, "run_times": {"relaxation_and_ground_state": ["The learned potential PET-MAD, first guess at the structure, which DFT may not use (8 atoms): 13 s on 4 vCPUs (Intel Xeon).", "r²SCAN single point, 3 runs (8 atoms): from 6 s (48 k-points) to 11 s (64 k-points, spin-polarised) on 4 vCPUs (Intel Xeon), summing to 27 s.", "r²SCAN relaxation, 3 runs (8 atoms): from 14 s (48 k-points, 6 steps) to 23 s (64 k-points, 10 steps) on 4 vCPUs (Intel Xeon), summing to 52 s.", "r²SCAN relaxation (8 atoms, 256 k-points, 5 steps): 14 s on 16 vCPUs (Intel Xeon).", "r²SCAN single point with band energies, 3 runs (8 atoms, 48 k-points): from 7 s (bands at 15 k-points) to 23 s (bands at 137 k-points) on 4 vCPUs (Intel Xeon), summing to 44 s.", "r²SCAN+SOC single point with band energies, 2 runs (8 atoms, 48 k-points): 6 s (bands at 9 k-points) and 17 s (with a search for the band edges over many further k-points) on 16 vCPUs (Intel Xeon).", "Together these used 19 vCPU-minutes."]}}